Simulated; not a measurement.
{"formula": "AgCrSe2", "space_group": "R-3m", "property": "band gap and magnetic moments under pressure", "method": {"name": "r²SCAN, from cells of slightly less and more volume with the shape and atoms relaxed, at 0 K", "program": "dft", "known_error": "In our tests of r²SCAN on nine mostly stiff crystals without moments, the gap's dE/d ln V was on average 1.0 eV from the measured one and its dE/dP 7 meV per GPa, though a soft crystal's error per GPa can be many times that, and those tests say nothing of a magnet's slopes."}, "notes": ["The remaining notes are on the crystal's structure and ground state.", "The crystal lies 33 meV per atom above another structure of this formula, a measured one (COD 9012117) in space group R3m.", "r²SCAN can choose the wrong magnetic order, or give one to a crystal that really has none."], "caution": "Some of these results are doubtful; see the notes after them.", "structure": {"cell": {"a": 3.72, "c": 19.918}, "sites": [["Ag", "3a", 0, 0, 0], ["Cr", "3b", 0, 0, 0.5], ["Se", "6c", 0, 0, 0.2372]], "relaxed_in": "r²SCAN", "starting_structure": "a calculated one from the Alexandria database"}, "values": {"gap_slope_with_pressure_meV_per_GPa": -19.7, "gap_slope_with_log_volume_eV": 1.49, "least_direct_gap_slope_with_log_volume_eV": -0.28, "log_moment_slope_with_log_volume": 0.43, "hydrostatic_bulk_modulus_GPa": 75.7}, "measured": ["Measured on CrAgSe2 (R3m): bulk modulus 57.8 GPa (roughly, at room temperature, from ultrasonic speeds of sound)."], "ground_state": {"method": "r²SCAN", "program": "dft", "energy_above_hull_meV_per_atom": 33, "band_gap_eV": 0.42, "magnetic_order": "antiferromagnetic"}, "notes_on_the_results": {"notes": ["With 2% less and more volume (steps of 0.02 in ln V), and the shape and atoms relaxed, in the same magnetic order, the pressure changes by +1.59 and −1.44 GPa, which is a bulk modulus of 75.7 GPa. Each 1% of volume changes a by 0.31% and c by 0.38%.", "The r²SCAN gap changes by −30 meV when squeezed and by +29 meV when stretched, so dE/d ln V is 1.49 eV and dE/dP is −19.7 meV per GPa.", "The least direct gap changes by +6 meV when squeezed and by −5 meV when stretched, so its dE/d ln V is −0.28 eV and its dE/dP is 3.7 meV per GPa.", "The integral of the spin density's size, which is 0.91 μB per atom, changes by −0.85% when squeezed and by +0.86% when stretched, so d ln m/d ln V is 0.43.", "A slope of under 1 eV in the volume is within the method's error, so even its sign is unsure.", "The remaining notes are on the crystal's structure and ground state.", "Without a U, the gap in r²SCAN of a compound with moments on an open d shell can be several times too narrow."]}, "run_times": {"this_property": ["r²SCAN relaxation in a fixed cell, 5 runs (8 atoms, 256 k-points, spin-polarised): from 12 s (1 step) to 21 s (3 steps) on 16 vCPUs (Intel Xeon), summing to 84 s.", "r²SCAN single point with band energies, 3 runs (8 atoms, 256 k-points, bands at 22 k-points, spin-polarised): 18 to 41 s each on 4 vCPUs (Intel Xeon), summing to 79 s.", "Together these used 28 vCPU-minutes."]}}